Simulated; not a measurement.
{"formula": "Ca2RuZn6", "space_group": "P-3m1", "property": "optical response and colour of a metal", "method": {"name": "r²SCAN", "program": "dft", "known_error": "In our tests on 21 metals, its reflectance near 633 nm missed the measured one by 4 percentage points in the median, but by 19 to 28 in copper, TiN and AuAl₂, and in an earlier test by 38 in VN."}, "notes": ["The spectrum is that of independent particles, without local fields or spin–orbit coupling. The free electrons' damping isn't calculated, but taken as 0.1 eV. The transitions between bands are smeared by 0.1 eV, and their lifetimes, which would smooth peaks and dips, are left out.", "A reflectance is a flat surface's at normal incidence, and the colour is that of its mirror reflection in daylight. They and ε are means over polarisations. The film is free-standing and has that mean ε, and the sunlight is AM1.5G. The sphere is far smaller than the wavelength, and a value for a range is a mean over photon energy.", "The lowest plasmon is taken as the first energy at which ε₁ rises through zero with an ε₂ under 2, or under 5 if that zero is sharp. The strongest peak of energy loss can lie far higher. Over 8 eV ε₁ often grazes zero, so the plasmon can be many eV wide, and another zero could have counted. Its energy hasn't been tested against measurement."], "structure": {"cell": {"a": 5.655, "c": 5.823}, "sites": [["Ca", "2d", "1/3", "2/3", 0.1389], ["Ru", "1a", 0, 0, 0], ["Zn", "6i", 0.1733, 0.8267, 0.671]], "relaxed_in": "r²SCAN", "starting_structure": "a calculated one from the Alexandria database"}, "values": {"unscreened_plasma_energy_of_free_electrons_eV": 3.73, "polarisation_of_plasmon_and_onset": "none, as they are those of the mean ε", "lowest_plasmon_eV": 12.13, "interband_onset_eV": null, "reflectance_percent": {"450 nm": 65, "550 nm": 64, "633 nm": 65, "650 nm": 65}, "permittivity_at_633_nm": {"ε1": -9.4, "ε2": 22}, "interband_ε2": {"0.5 eV": 83, "0.75 eV": 59, "1 eV": 47, "1.25 eV": 34, "1.5 eV": 30, "2 eV": 22, "3 eV": 12, "5 eV": 3.7}, "plasmonic_quality_−ε1/ε2_at_633_nm": 0.42, "colour_CIELAB": {"L*": 84, "a*": 1, "b*": 0, "C*": 1}, "sunlight_absorbed_by_an_opaque_piece_percent": 34, "daylight_through_a_10_nm_film_percent": 21, "width_of_hyperbolic_range_eV": 0.0, "absorption_of_a_small_sphere_in_water_um2_per_um3": {"400 to 700 nm": 15, "700 to 1350 nm": 4.0}, "mean_interband_ε2_from_800_to_2500_nm": 48}, "ground_state": {"method": "r²SCAN", "program": "dft", "energy_above_hull_meV_per_atom": 43, "magnetic_order": "none"}, "notes_on_the_results": {"notes": ["The free electrons' plasma energy is 3.73 eV (3.7 across c and 3.8 along c). With the transitions between bands, the lowest plasmon lies at 12.13 eV, where the mean ε₁ rises through zero and ε₂, with the free electrons' part, is 0.88.", "The mean ε₂ of the transitions between bands is already over 1 at 0.3 eV, the lowest energy that is looked at, so no onset is given. A clear window, in which it stays under 1 just above the plasmon, is looked for only where the plasmon lies under 5 eV.", "At 633 nm, depending on the polarisation, it reflects 62% across c and 72% along c, a contrast of 10 points.", "The absorption of a small sphere of it in water has no strong, clear peak between 0.5 and 5 eV, but rises to 129 μm² per μm³ by 5 eV. The sphere's plasmon needs ε₁ near −3.5 and a small ε₂.", "From 1.42 eV to 1.56 eV, ε₁ is negative for one polarisation and positive for another. But to count as hyperbolic it has to be larger in size than ε₂ in both, and no such range is 0.05 eV wide. Within that stretch it comes nearest at 1.48 eV, where ε is 1.4 + 30i across c and −19 + 32i along c."]}, "run_times": {"this_property": ["r²SCAN single point with independent-particle optics (9 atoms, 486 k-points, 118 bands, k·p interpolation between the k-points): 75 s on 4 vCPUs (AMD EPYC)."]}}